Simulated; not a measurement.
{"formula": "Sc3MnIn3Ge2", "space_group": "P-62m", "property": "electric field gradients and quadrupole couplings", "method": {"name": "r²SCAN", "program": "dft", "known_error": "In our tests on 74 crystals, none a known magnet or with a U, 83 quadrupole couplings lay typically 10% from the measured ones, but small ones can be far off, and in four salts with nearly degenerate d orbitals Fe's Mössbauer splittings were mostly 1.6 to 3 times too large."}, "notes": ["The gradients are for atoms at rest. Vzz is the tensor's principal value of largest size. A coupling is the size of eQVzz/h, for the isotope's tabulated quadrupole moment Q (Stone, IAEA, INDC(NDS)-0833, 2021).", "Spin–orbit coupling is left out, which can move the gradients at and beside In. In our tests it moved some heavy elements' by next to nothing, and Bi's in Bi₂Se₃ by over half.", "The gradients are those of the magnetic state, whose order, uneven filling of the orbitals or slight distortion can give a site a gradient or an asymmetry that the structure's symmetry forbids. Where it makes a site's atoms differ, the largest is given. An NQR line leaves out the hyperfine field of that order, which would split it.", "The remaining notes are on the crystal's structure and ground state.", "r²SCAN can give a metal moments that are too large, or that the real one lacks, and can choose the wrong order."], "caution": "Some of these results are doubtful; see the notes after them.", "structure": {"cell": {"a": 7.198, "c": 4.03}, "sites": [["Sc", "3f", 0.4081, 0, 0], ["Mn", "1a", 0, 0, 0], ["In", "3g", 0.7477, 0, 0.5], ["Ge", "2d", "1/3", "2/3", 0.5]], "relaxed_in": "r²SCAN", "starting_structure": "a guess, made by putting other elements into a known structure and scaling its cell"}, "values": {"sites": {"Sc": {"Vzz_1e21_V_per_m2": 0.42, "asymmetry": 0.06, "isotope": "45Sc", "quadrupole_coupling_size_MHz": 2.22, "highest_NQR_line_MHz": 0.475}, "Mn": {"Vzz_1e21_V_per_m2": 1.61, "asymmetry": 0.0, "isotope": "55Mn", "quadrupole_coupling_size_MHz": 12.8, "highest_NQR_line_MHz": 3.85}, "In": {"Vzz_1e21_V_per_m2": -10.2, "asymmetry": 0.41, "Vzz_axis": "along c", "isotope": "115In", "quadrupole_coupling_size_MHz": 191, "highest_NQR_line_MHz": 31.4}, "Ge": {"Vzz_1e21_V_per_m2": -7.54, "asymmetry": 0.0, "isotope": "73Ge", "quadrupole_coupling_size_MHz": 35.7, "highest_NQR_line_MHz": 5.96}}}, "ground_state": {"method": "r²SCAN", "program": "dft", "energy_above_hull_meV_per_atom": 120, "magnetic_order": "antiferromagnetic"}, "notes_on_the_results": {"notes": ["By Löwdin's projections, In's p orbital along the axis of Vzz holds 0.98 electrons, and the two across it 0.73 each on average. These counts move charge from anions to cations, so they compare only between sites with like neighbours, and to about 0.03 electron. In our tests such counts followed large changes of a gradient, but not always those of about 10%.", "At Sc, Mn and Ge, a coarser mesh of k-points may change the gradient by up to a quarter, or by 0.04 × 10²¹ V/m² where it is small."]}, "run_times": {"this_property": ["r²SCAN single point with electric field gradients, 2 runs (18 atoms, spin-polarised): 25 s (294 k-points) and 65 s (648 k-points) on 16 vCPUs (AMD EPYC).", "r²SCAN single point (18 atoms, 288 k-points, spin-polarised): 53 s on 16 vCPUs (AMD EPYC).", "Together these used 38 vCPU-minutes."]}}